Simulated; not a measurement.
{"formula": "Ag2GeSbS4", "space_group": "Pmn2_1", "property": "plasma frequency and Fermi velocity", "method": {"name": "r²SCAN", "program": "The DFT code and BoltzTraP2 26.3.1", "known_error": "In our tests on 28 metals, its plasma frequencies missed the measured ones by 13% in the median and were mostly too high, most of all in the magnets Fe and FeSn, at 1.7 and 2.6 times the measured."}, "notes": ["BoltzTraP2 interpolated the bands from 244 irreducible k-points. The sums over the Fermi surface are at 300 K, without spin–orbit coupling. The plasma frequency is Drude's, unscreened. All electrons are taken to have one mean free path λ, which isn't calculated. Correlations that make electrons heavier are left out."], "caution": "Some of these results are doubtful; see the notes after them.", "values": {"plasma_frequency_eV": 2.3, "rms_fermi_velocity_1e5_m_per_s": 5.71, "resistivity_times_mean_free_path_1e-16_ohm_m2": 53.8, "lowest_plasma_frequency_eV": 0.24, "highest_plasma_frequency_eV": 3.85, "resistivity_times_mean_free_path_along_best_axis_1e-16_ohm_m2": 19.4, "resistivity_times_mean_free_path_along_worst_axis_1e-16_ohm_m2": null}, "structure": {"cell": {"a": 8.938, "b": 6.484, "c": 6.566}, "sites": [["Ag", "4b", 0.2372, 0.1519, 0], ["Ge", "2a", 0, 0.3597, 0.5165], ["Sb", "2a", 0, 0.6922, 0.9718], ["S", "2a", 0, 0.3211, 0.8649], ["S", "2a", 0, 0.6953, 0.4637], ["S", "4b", 0.209, 0.2172, 0.391]], "relaxed_in": "r²SCAN", "starting_structure": "a calculated one from the Alexandria database"}, "ground_state": {"method": "r²SCAN", "program": "dft", "energy_above_hull_meV_per_atom": 118, "magnetic_order": "none"}, "notes_on_the_results": {"notes": ["The plasma frequency is 3.85 eV along c, 1.00 along a and 0.24 along b, with a root mean square of 2.30. On their own k-mesh, these sums have 0.15 states per eV and atom at the Fermi level.", "The resistivity times λ is 19.4 × 10⁻¹⁶ Ω m² along c, 255 along a and 4200 along b, with a harmonic mean of 53.8. A product of over 999 isn't given as a value, since it is only rough, and the k-mesh's noise can make it far too low.", "Its free electrons move almost only along one direction. Such a metal often opens a gap by a Peierls distortion, which needs a larger cell or less symmetry than the relaxation allows.", "The remaining notes are on the crystal's structure and ground state.", "The crystal's relaxation moved far from the starting structure.", "Started from a learned potential's guess instead, DFT relaxes the crystal into another form, with space group Pmn2_1 and 22.67 Å³ per atom, which is 26 meV per atom lower, and which the energy above the hull doesn't count."]}, "run_times": {"this_property": ["r²SCAN single point with band energies, 5 runs (16 atoms, 120 k-points): from 11 s (bands at 45 k-points) to 54 s (bands at 320 k-points) on 16 vCPUs (AMD EPYC), summing to 2.8 min.", "BoltzTraP2, band interpolation and Boltzmann transport, 3 runs (16 atoms): from 2 s (3 bands, 244 irreducible k-points) to 3 s (3 bands, 108 irreducible k-points) on 4 vCPUs (Intel Xeon), summing to 8 s.", "Together these used 46 vCPU-minutes."]}}